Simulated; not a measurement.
{"formula": "Ba2MgB6O12", "space_group": "R-3", "property": "point defect", "of": {"defect": "Si on B's site"}, "method": {"name": "r²SCAN supercell at one k-point, searched from several starting structures in PBEsol, corrected for its size, and set against HSE06's band edges", "program": "VASP 6.6.1, with our DFT code for the band edges and the permittivity, and pydefect 0.10.1 for the correction"}, "notes": ["Charges from +1 to −1 were calculated, in a supercell of 84 atoms whose images lie 9.9 Å apart. There, at one mean-value k-point, away from Γ, VASP relaxed nine defect structures with PBEsol, and then, with r²SCAN, the best at each charge that the defect held. A relaxation stops, often at its first step in the second functional, once it is predicted to gain under 4 meV more in the first or 8 meV in the second, and that gain is counted. One that runs out of steps may have up to 50 meV left. The size correction (after Kumagai and Oba) uses a static permittivity of 6.5 to 7.8 by axis.", "The remaining notes are on the crystal's structure and ground state.", "The gap in r²SCAN is typically 20 to 30% too narrow, by our tests."], "caution": "Some of these results are doubtful; see the notes after them.", "values": {"host_band_gap_eV": 7.19, "stable_charges": [1, -1], "transition_levels": [{"charges": "+1/-1", "above_valence_band_eV": 4.34, "below_conduction_band_eV": 2.85}], "formation_energy_with_fermi_level_at_valence_band_top_eV": {"+1": -1.45, "0": 3.21, "-1": 7.23}, "formation_energy_with_fermi_level_in_mid_gap_eV": 2.15, "growth_for_these_energies": {"favours_the_defect": "most", "chemical_potentials_from_elements_at_0_K_eV": {"Si": -0.86, "B": -0.16}, "in_equilibrium_with": ["solid BaB₂O₄ from our own calculations", "solid Mg₂B₂O₅ from the Materials Project", "solid BaB₆ from the Materials Project", "solid Ba₃Si₂B₆O₁₆ from the Materials Project"]}, "capture_of_a_carrier": {"charge_before": -1, "captures": "hole", "zero_phonon_line_eV": 4.02, "relaxation_energy_eV": 1.91, "mean_phonon_energy_meV": 77, "huang_rhys_factor": 24.8, "classical_barrier_to_nonradiative_capture_eV": 0.58, "emission_peak_if_radiative_eV": 2.11, "emission_width_at_300_K_eV": 0.95}}, "structure": {"cell": {"a": 7.079, "c": 16.611}, "sites": [["Ba", "6c", 0, 0, 0.2114], ["Mg", "3a", 0, 0, 0], ["B", "18f", 0.0563, 0.2245, 0.5885], ["O", "18f", 0.005, 0.7674, 0.0794], ["O", "18f", 0.0534, 0.2153, 0.4113]], "relaxed_in": "r²SCAN", "starting_structure": "a measured one from the Crystallography Open Database"}, "ground_state": {"method": "r²SCAN", "program": "our DFT code", "energy_above_hull_meV_per_atom": 0, "magnetic_order": "none"}, "notes_on_the_results": {"notes": ["Aligned by the mean electrostatic potential, HSE06's valence-band top lies 0.86 eV below r²SCAN's, and its conduction-band bottom 0.26 eV above r²SCAN's, whose gap is 6.08 eV with the supercell's settings. Unless it is said below, a deep level stays put while those edges move, so its depth changes by that edge's shift.", "The level (+1/−1) takes more than one electron at once (negative U), and there the charge 0 lies 0.32 eV higher.", "At a charge of +1, it has 4 O at 1.55 to 1.77 Å, where B had 3 O at 1.32 to 1.41 Å, and lies 0.5 Å off the site, and one O atom has moved 0.7 Å towards the defect's site. At a charge of −1, it has 3 O at 1.60 to 1.70 Å, where B had 3 O at 1.32 to 1.41 Å, and lies 0.6 Å off the site.", "At a charge of −1 the defect can capture a hole from the valence-band top, which frees 4.02 eV. The atoms then move, by 4.0 amu^½ Å in mass-weighted distance, and give 1.91 eV to phonons, so the emission peaks at 2.11 eV. Of that relaxation, 0.40 eV is the correction for the cell's size, mostly for the ions' polarisation beyond it. The motion and its forces are only those within the cell. By the forces that set off that motion, the phonons' mean energy is 77 meV, and so the Huang–Rhys factor is 25. That makes the band 0.90 eV wide at half its height in the cold, and 0.95 eV at 300 K. The two states' parabolas cross 0.58 eV up, which is the classical barrier to capture without light. Any error in HSE06's gap passes into these energies. This capture is at the level (0/−1), 4.02 eV above the valence-band top and 3.17 eV below the conduction-band bottom. That isn't among the levels above, since the state at a charge of 0 misses being stable by 0.32 eV where it comes nearest. In that state, with one unpaired electron and 59% of the atoms' spin on one Si and one O, it has 3 O at 1.57 to 1.65 Å, where B had 3 O at 1.32 to 1.41 Å, and lies 0.3 Å off the site. Stiff modes rule the phonons' mean energy, so the Huang–Rhys factor is a lower bound. The hole is taken from its band's edge, though by this method it first traps itself in this crystal, by 0.90 eV, which would lower the zero-phonon line by as much. In our tests in GaN, this method's emission peaks were 0.15 to 0.9 eV too low.", "O₂ is taken as no richer than at 1000 K and 1 bar, and all else is at 0 K. With the Fermi level less than 1.45 eV above the valence-band top its energy is below zero, so it would form until it had pushed the Fermi level back. The supercell's shape and volume were held, and the strain around this Si reaches its images, so the formation energies may be too high or too low.", "Only the nearest neighbours are listed, so longer bonds may be left out. HSE06 often makes so wide a gap too narrow, by a few tenths of an eV or, in the widest, by over 2 eV, so levels may lie further from one edge or both than is given, and one just inside the true gap may be missed. The edges' error also passes into the formation energies of charged states, and of those with a shallow or localised carrier."], "on_the_method": {"known_error": "Twenty donors' levels were 0.15 eV from measured ones on average, but the seven deeper than 0.1 eV were 0.4 off and the worst 1.4; formation energies were 0.5 eV off for Schottky and Frenkel pairs, nearly all in halides, and a like calculation of neutral oxygen vacancies was 0.8 eV off."}}, "run_times": {"this_property": ["Our DFT code, r²SCAN single point (21 atoms, 50 k-points): 8 s on 4 vCPUs (AMD EPYC).", "Our DFT code, HSE06 single point with band energies (21 atoms, 3×3×3 k-mesh, bands at 2 k-points): 46 s on 16 vCPUs (AMD EPYC).", "Our DFT code, r²SCAN single point with band energies (21 atoms, 80 k-points, bands at 4 k-points): 15 s on 4 vCPUs (AMD EPYC).", "Our DFT code, r²SCAN DFPT Γ-point phonons, permittivity and Born charges with their ground state (21 atoms, 50 k-points, further k-points of its own for the field's response): 28 s on 16 vCPUs (AMD EPYC).", "pydefect, finite-size charge corrections, 9 runs: 2 to 3 s each on 4 vCPUs (AMD EPYC), summing to 24 s.", "Its runs, timed or not, include those on the perfect crystal, and any on an element, but not those behind its hull of competing phases."]}}